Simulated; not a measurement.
{"formula": "Zn2GeSiN4", "space_group": "I-4", "property": "quasiparticle band gap", "method": {"name": "G₀W₀ from r²SCAN with the DFT code's correction for the incomplete basis and the self-energy's off-diagonal terms, without phonons or spin–orbit coupling, but for the values that name the coupling", "program": "The DFT code, with the basis correction and the off-diagonal terms from", "known_error": "In our tests on 8 compounds of Zn, G₀W₀ from r²SCAN with the basis correction and the self-energy's diagonal alone missed 4 measured band gaps by 0.3 eV on average (by 11% in the median) and by 0.6 at worst, and was too wide in 3 and too narrow in 1. It lay from 0.13 eV below to 1.20 eV above the 4 measured optical gaps, which excitons can lower, and differed from them by 18% in the median. Spin–orbit coupling was included in those tests. This record also has the off-diagonal terms, which usually narrow the gaps of Zn's oxides. With them and with spin–orbit coupling, in 3 compounds of Zn, G₀W₀ from r²SCAN missed 3 measured band gaps by 0.2 eV on average (by 9% in the median) and by 0.3 at worst, and was too wide in 2 and too narrow in 1."}, "notes": ["For the gap with spin–orbit coupling, each band edge is moved as the coupling moves it in r²SCAN.", "Excitons absorb light below this gap: by some tens of meV in a covalent semiconductor, by up to several tenths of an eV in an oxide, and by 1 to 4 eV where molecular ions or separate groups, such as NO₂⁻ or VO₄³⁻, hold them.", "Coordinates of k are in the reciprocal axes of the conventional cell."], "caution": "Some of these results are doubtful; see the notes after them.", "structure": {"cell": {"a": 4.496, "c": 8.515}, "sites": [["Zn", "2a", 0, 0, 0], ["Zn", "2c", 0, 0.5, 0.25], ["Ge", "2b", 0, 0, 0.5], ["Si", "2d", 0, 0.5, 0.75], ["N", "8g", 0.2059, 0.2607, 0.6299]], "relaxed_in": "r²SCAN", "starting_structure": "a calculated one from the Open Quantum Materials Database"}, "values": {"band_gap_eV": 4.41, "gap_type": "indirect, but nearly direct", "valence_top_at": "near k = (0.59, 0, 0)", "conduction_bottom_at": "Γ", "least_direct_gap_eV": 4.43, "least_direct_gap_at": "Γ", "numerical_error_eV": 0.25, "quasiparticle_weight_at_valence_top": 0.79, "quasiparticle_weight_at_conduction_bottom": 0.82, "gap_between_the_same_states_in_r²SCAN_eV": 3.01, "gap_between_the_same_states_with_bare_exchange_eV": 11.8, "band_gap_with_spin_orbit_eV": 4.4, "least_direct_gap_with_spin_orbit_eV": 4.43}, "ground_state": {"method": "r²SCAN", "program": "dft", "energy_above_hull_meV_per_atom": 9, "band_gap_eV": 3.01, "magnetic_order": "none"}, "notes_on_the_results": {"notes": ["Other k-points, in another valley or along a flat band, lie so near an edge in energy that whether the gap is direct is too close to tell. Taken at face value, the valence band is 0.02 eV lower at Γ than at a point near k = (0.59, 0, 0).", "On 64 k-points, with the screening and the empty bands cut off at 100 eV, G₀W₀'s gap is an unconverged 4.25 eV between the two states that form the edges with the basis correction, but before the bands mix. Extrapolating the mesh, from 32 and 64 points, changes that by 0.00 eV. The DFT code's own correction for the incomplete basis, taken from two further runs on that finer mesh, one without it and one with it and with the program's own choice of bands and screening cutoff, changes it by +0.23 eV. The self-energy's off-diagonal terms, which let the bands mix, are from one more run on that mesh, and change the gap by −0.07 eV. An edge lies between the mesh's points, where the correction is interpolated. The numerical error is about ±0.25 eV, mostly from the basis. The basis's share of that error isn't measured for this crystal, but is taken as 40% of the correction, and at least 0.25 eV. That of the mixing isn't estimated, and is left out.", "Where r²SCAN mixes Zn's filled 3d levels into the valence top, the off-diagonal terms can undo part of that and raise the top, though no second code has checked by how much.", "The weights Z, the gaps between the same states and any remark on the bands' order are for the states before they mix.", "The compact d levels of Zn converge very slowly with the basis in GW, so where they form a band edge, the gap rests on the DFT code's correction for that basis, and may be off by a few tenths of an eV. Its accuracy isn't established for Zn, where the error may be larger.", "Spin–orbit coupling changes r²SCAN's gap by under 0.02 eV.", "The quasiparticle equation is linearised, but for the off-diagonal terms' effect, which is the difference between its roots with and without them. The weights Z are from the runs without the basis correction.", "The DFT code gives the quasiparticle levels and their correction for the basis, and our own scripts extrapolate them in k-points and interpolate them onto a denser mesh of k-points."]}, "run_times": {"this_property": ["G₀W₀@r²SCAN quasiparticle energies with their ground state, 2 runs (8 atoms, 226 bands, 100 eV screening cutoff): 29 s (32 k-points) and 46 s (4×4×4 k-mesh) on 4 vCPUs (AMD EPYC).", "r²SCAN single point with band energies, 2 runs (8 atoms, 5×5×5 k-mesh): 7 s (bands at 11 k-points) and 7 s (bands at 1 k-point) on 4 vCPUs (AMD EPYC).", "G₀W₀@r²SCAN quasiparticle energies without the basis correction, with their ground state (8 atoms, 4×4×4 k-mesh, 226 bands, 100 eV screening cutoff): 41 s on 4 vCPUs (Intel Xeon).", "G₀W₀@r²SCAN quasiparticle energies with the basis correction, with their ground state (8 atoms, 4×4×4 k-mesh, 164 bands, 101 eV screening cutoff): 63 s on 4 vCPUs (Intel Xeon).", "G₀W₀@r²SCAN quasiparticle energies with the basis correction and off-diagonal terms, with their ground state (8 atoms, 4×4×4 k-mesh, 164 bands, 101 eV screening cutoff): 33 s on 4 vCPUs (Intel Xeon).", "r²SCAN+SOC single point with band energies (8 atoms, 5×5×5 k-mesh, with a search for the band edges over many further k-points): 7 s on 16 vCPUs (AMD EPYC).", "Together these used 17 vCPU-minutes."]}}